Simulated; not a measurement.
{"reaction": "[TeCl₂(OH)₂(H₂O)] + Cl⁻ + H⁺ ⇌ [TeCl₃(OH)(H₂O)] + H₂O", "what": "Exchange of hydroxide, oxide or water for Cl⁻, and a proton, to give Te(IV) with 3 × chloride, at a net charge of 0", "ligand": {"name": "chloride", "as_a_neutral_molecule": "HCl", "SMILES_without_its_movable_protons,_and_with_its_donors_numbered": "[Cl-:1]"}, "about": "An equilibrium in water at 25 °C and infinite dilution, of the sort that decides what wet etches, cleans and polishes dissolve and keep in solution. A complex here has one central atom, and is given in its lowest form found, with whatever number of bound waters that has. Ions and ligands are crossed to fill series, so many of these species would really precipitate, polymerise or react further, or form too slowly to be seen, and none of that is considered.", "series": ["Exchange of hydroxide, oxide or water for Cl⁻, and a proton, to give M(IV) with 3 × chloride, at a net charge of 0", "Exchange of hydroxide, oxide or water for L, with a charge of −1, and a proton, to give Te(IV) with 3 × L, at a net charge of 0", "Exchange of hydroxide, oxide or water for Cl⁻, and a proton, to give Te(IV) with n × chloride, at a net charge of 0", "Exchange of hydroxide, oxide or water for Cl⁻, and a proton, to give Te(IV) with 3 × chloride, at a net charge of q"], "method": {"solvent": "There are two models of the water, both inside a continuum. The fuller one gives each solute 12 explicit outer waters, beyond any that are bound to its centre. The other has no outer waters. The continuum has no hydrogen bonds, and hydrates small or highly charged ions too weakly, so without outer waters a reaction that neutralises charge is often too favourable by many powers of ten.", "structures": "The learned potential OrbMol-v2, with a cheap continuum and corrections from DFT, searched the number of bound waters, the donors, the protons' places, the shape and the conformation. The lowest forms were then relaxed in B3LYP-D4 by PySCF, in C-PCM water with SMD's radii, with def2-SVP on H to F, def2-TZVP on heavier atoms (less the main groups' f functions), and diffuse functions on N, chalcogens and halogens. They were ranked by their free energy in ωB97M-V, the main method, less 8 kJ/mol for each bound water, which is our estimate of its gain from outer waters. The lowest was given outer waters, as were any close second and any likely form with one or two more bound waters, which may last only among outer ones. The lowest of those was then taken, by that method and the potential's vibrations, or by DFT's own where those were in doubt. It's used in every method. The model with no outer waters uses the form from which that cluster was begun, which needn't be its own lowest. Except under its clusters, a species is described below as it is with no outer waters.", "outer_waters": "The learned potential searched about 250 arrangements of the outer waters on that form, and B3LYP-D4 relaxed the whole of the likeliest cluster in which the solute keeps its protons and ligands. Its vibrations are from one-sided differences of DFT's forces, less the potential's estimate of their anharmonic error. A solute X has the chemical potential of X(H₂O)₁₂, less that of (H₂O)₁₂ at a twelfth of the liquid's concentration. One minimum so stands for the liquid's many arrangements. Bound waters may come off as it relaxes, which leaves more than 12 outer ones, and those further ones are subtracted at water's own chemical potential. The solute's conformation isn't searched again among the waters, so it may keep an inner hydrogen bond that they would really open. A free ligand, or an ion with only water's ligands, usually has the mean of two or three independent searches. Any CCSD(T) value with outer waters is ωB97M-V's, plus what CCSD(T) changes in the reaction without them, in which each proton is for this counted as H₃O⁺ less H₂O. There is none if a species has another form among the waters.", "free_energies": "All methods share the terms for nuclear motion: a rigid rotor with B3LYP-D4's unscaled harmonic vibrations, from differences of its forces, with Grimme's free-rotor entropy for modes under about 100 cm⁻¹. Small imaginary wavenumbers, which waters' nearly free turns often give, count as real. The terms include the spin's multiplicity and the symmetry number, which for a complex and its clusters is that of its donors on the nearest ideal polyhedron, halved if it's chiral and its ligand isn't. A linear complex has the whole molecule's, if that is larger. Other forms, conformers and orbital degeneracy aren't counted. Solutes are at 1 mol/L, and water is the pure liquid.", "energies": "Final energies are single points by PySCF, in the def2-TZVPD basis with density fitting, in SMD's continuum of water at 25 °C, with SMD18's radii for Br and I and at least 2 Å for each metal. Elements past Kr have def2's scalar-relativistic core potentials, and there is no other relativity, no spin–orbit coupling and no counterpoise correction. The second continuum is C-PCM, with 1.2 times the van der Waals radii (1.32 Å for H, and at least 2.4 Å for metals) and no surface tensions. The values in a vacuum are on the same structures. There most ions with two or more negative charges don't bind their last electrons, which only the basis holds in. CCSD(T) is a composite estimate of its basis limit in a vacuum, with ωB97M-V's solvation energy added: Hartree–Fock in quadruple zeta, MP2's correlation extrapolated from triple and quadruple zeta (both by PySCF), and Psi4's DLPNO-CCSD(T) less its local MP2 in triple zeta, with its normal cut-offs, but for a tight one on pairs and looser ones on triples. The bases are jun-cc-pV(n+d)Z for H, B to F and Al to Cl, cc-pwCVnZ for the d block, and aug-cc-pwCVnZ less its highest diffuse shell for the heavier p block, with core potentials from Cu on. The d block's outer cores and the heavier p block's d shells are correlated, and other cores are frozen. On 14 small reactions of ours, the local approximation was 0.014 eV (0.6% of their mean size) from canonical CCSD(T) on average, and at most 0.04 eV (3%), and bound every complex a little too weakly.", "water": "With outer waters, a water molecule's chemical potential is the step from (H₂O)₁₂ to (H₂O)₁₃, by the means of about 16 searches of each. Without them, it's that of one molecule in the continuum, at 55.34 mol/L.", "protons": "With outer waters, the proton's chemical potential is calculated, as the step from (H₂O)₁₂ to H⁺(H₂O)₁₂. Without them it isn't calculated: its hydration free energy is −1112.5 kJ/mol, which Tissandier and colleagues derived from measurements (as given by Kelly, Cramer and Truhlar, J. Phys. Chem. B 111, 408).", "properties": "Charges, spins and Wiberg's bond orders are of ωB97M-V's orbitals in SMD, in intrinsic atomic orbitals that are built on the free atoms' Hartree–Fock orbitals. The frontier levels are that calculation's too, where the lowest empty one is often a diffuse state, and the dipole is about the centre of mass.", "tests": "Of 464 species that were searched again with twice the starts, 13 came out over 14 kJ/mol lower with outer waters, which is 2.5 powers of ten in a constant, and 13 as much higher. The largest fall was 25 kJ/mol. Of 925 searches of outer waters on ions that had several, 1 ended over 25 kJ/mol above their middle one, or the lower of two. Such a stray is left out, but wouldn't be noticed in a complex with a ligand, which nearly always has only one. In 189 reactions with no outer waters, ωB97M-V/def2-QZVPPD was 2.9 kJ/mol from the main method on average (4.2% of their free energies' mean size). In 189 reactions with no outer waters, ωB97M-V by Psi4 was 0.9 kJ/mol from the main method on average (1.3% of their free energies' mean size).", "runs": "The runs below include those on rival forms, whose warnings needn't apply to the forms that are used."}, "results": [{"model": "with 12 outer waters", "equation": "[TeCl₂(OH)₂(H₂O)] + Cl⁻ + H⁺ ⇌ [TeCl₃(OH)(H₂O)] + H₂O", "known_error": "We found too few measured constants of this sort to check it. As a rough guide, this is the check of our binding constants. Against 553 binding constants that were measured, or follow from measured constants, ωB97M-V's values with 12 outer waters were 2.5 powers of ten off on average (50% of their mean size), with a mean error of +1.8.", "scatter": "Independent searches of one solute's outer waters scatter by about 6 kJ/mol, which here is a standard deviation of about 1.5 in the value.", "log₁₀ K of exchange": {"ωB97M-V": -3.8, "PBE0-D3(BJ)": -2.3, "r²SCAN-D4": -3.0, "CCSD(T)": -2.1}, "agreement": "The 4 methods agree in sign, and span 1.7, or 45% of ωB97M-V's value. They share the structures and the model of the water, whose errors aren't in that spread."}, {"model": "with no outer waters", "equation": "[TeCl₂(OH)₂(H₂O)] + Cl⁻ + H⁺ ⇌ [TeCl₃(OH)(H₂O)] + H₂O", "known_error": "We found too few measured constants of this sort to check it. As a rough guide, this is the check of our binding constants. Against 553 binding constants that were measured, or follow from measured constants, ωB97M-V's values with no outer waters were 9.3 powers of ten off on average (185% of their mean size), with a mean error of +9.3.", "log₁₀ K of exchange": {"ωB97M-V": 1.2, "PBE0-D3(BJ)": 5.6, "r²SCAN-D4": 4.4, "LC-ωPBE-D3(BJ)": 4.1, "CCSD(T)": 4.6}, "agreement": "The 5 methods agree in sign, and span 4.4, or 367% of ωB97M-V's value. They share the structures and the model of the water, whose errors aren't in that spread.", "in_another_continuum": {"ωB97M-V in C-PCM": -3.5}}], "free_energy's_parts_kJ_per_mol": {"ωB97M-V energy in a vacuum": -1408.7, "ωB97M-V SMD solvation": 241.7, "the protons' cited hydration": 1112.5, "B3LYP-D4 nuclear motion, with spin and symmetry": 47.6, "total with no outer waters": -6.9, "ωB97M-V change to the model with outer waters": 28.5, "total with 12 outer waters": 21.6}, "species": [{"species": "[TeCl₂(OH)₂(H₂O)]", "spin": "singlet", "coordination_number": 5, "shape": "distorted square pyramidal", "opposite_each_other": ["Cl and Cl", "H₂O and OH"], "bonds_to_the_centre": [{"donor": "Cl", "B3LYP-D4_lengths_Å": [2.497, 2.568], "ωB97M-V_bond_orders": [0.59, 0.51]}, {"donor": "OH", "B3LYP-D4_lengths_Å": [1.966, 1.983], "ωB97M-V_bond_orders": [0.76, 0.73]}, {"donor": "H₂O", "B3LYP-D4_lengths_Å": [2.627], "ωB97M-V_bond_orders": [0.12]}], "ωB97M-V_charges_e": {"Te": 1.91, "Cl, on average": -0.55, "OH, on average": -0.45, "H₂O": 0.08}, "most_positive_proton": {"on": "O", "ωB97M-V_charge_e": 0.427, "B3LYP-D4_bond_length_Å": 0.972}, "ωB97M-V_levels_eV": {"highest filled": -9.95, "lowest empty": -0.007}, "ωB97M-V_dipole_D": 7.04, "ωB97M-V_SMD_solvation_energy_kJ_per_mol": -96.9, "CCSD_T1_diagnostic": 0.0144, "B3LYP-D4_zero_point_energy_kJ_per_mol": 135.3, "symmetry_number": 1, "searched": {"relaxations by the learned potential": 132, "constitutions ranked by DFT": 12, "forms that DFT began to relax": 6}, "other_forms": [{"form": "[TeCl₂(OH)₂]", "spin": "singlet", "shape": "seesaw", "donors": {"Cl": 2, "OH": 2}, "free_energy_above_it_with_no_outer_waters_kJ_per_mol": {"ωB97M-V": -5.6, "PBE0-D3(BJ)": -4.7, "r²SCAN-D4": -2.1, "LC-ωPBE-D3(BJ)": -7.9}}, {"form": "[TeCl₂(OH)₂(H₂O)₂]", "spin": "singlet", "shape": "octahedral", "donors": {"Cl": 2, "H₂O": 2, "OH": 2}, "free_energy_above_it_with_no_outer_waters_kJ_per_mol": {"ωB97M-V": 24.7, "PBE0-D3(BJ)": 25.4, "r²SCAN-D4": 22.7, "LC-ωPBE-D3(BJ)": 27.6}}], "forms_compared_with_outer_waters": {"about": "Each is from its own search, and as DFT left it. Their free energies are by ωB97M-V and the learned potential's vibrations, and are unsure by about 10 kJ/mol. ", "forms": [{"form": "[TeCl₂(OH)₂(H₂O)]", "spin": "singlet", "shape": "square pyramidal", "donors": {"Cl": 2, "OH": 2, "H₂O": 1}, "free_energy_kJ_per_mol": 0}, {"form": "[TeCl₂(OH)₂]", "spin": "singlet", "shape": "seesaw", "donors": {"Cl": 2, "OH": 2}, "free_energy_kJ_per_mol": 7}]}, "its_clusters_with_outer_waters": [{"hydrogen_bonds_given_to_the_outer_waters": 4, "hydrogen_bonds_taken_from_them": 5, "ωB97M-V_charge_on_them_e": 0.14, "B3LYP-D4_bonds_to_the_centre_Å": {"Cl": [2.504, 2.712], "OH": [1.929, 1.97], "H₂O": [2.506]}, "ωB97M-V_chemical_potential_less_that_with_no_outer_waters_kJ_per_mol": 1.6}]}, {"species": "Cl⁻", "spin": "singlet", "ωB97M-V_most_negative_donor's_charge_e": -1.0, "ωB97M-V_levels_eV": {"highest filled": -8.9, "lowest empty": 2.17}, "ωB97M-V_dipole_D": 0.0, "ωB97M-V_SMD_solvation_energy_kJ_per_mol": -269.7, "CCSD_T1_diagnostic": 0.0066, "B3LYP-D4_zero_point_energy_kJ_per_mol": 0.0, "symmetry_number": 1, "its_clusters_with_outer_waters": [{"hydrogen_bonds_given_to_the_outer_waters": 0, "hydrogen_bonds_taken_from_them": 4, "ωB97M-V_charge_on_them_e": -0.25, "ωB97M-V_chemical_potential_less_that_with_no_outer_waters_kJ_per_mol": -32.2}, {"hydrogen_bonds_given_to_the_outer_waters": 0, "hydrogen_bonds_taken_from_them": 4, "ωB97M-V_charge_on_them_e": -0.27, "ωB97M-V_chemical_potential_less_that_with_no_outer_waters_kJ_per_mol": -30.5}, {"hydrogen_bonds_given_to_the_outer_waters": 0, "hydrogen_bonds_taken_from_them": 4, "ωB97M-V_charge_on_them_e": -0.26, "ωB97M-V_chemical_potential_less_that_with_no_outer_waters_kJ_per_mol": -31.9}]}, {"species": "[TeCl₃(OH)(H₂O)]", "spin": "singlet", "coordination_number": 5, "shape": "distorted square pyramidal", "opposite_each_other": ["Cl and Cl", "Cl and H₂O"], "bonds_to_the_centre": [{"donor": "Cl", "B3LYP-D4_lengths_Å": [2.436, 2.511, 2.555], "ωB97M-V_bond_orders": [0.72, 0.58, 0.52]}, {"donor": "OH", "B3LYP-D4_lengths_Å": [1.958], "ωB97M-V_bond_orders": [0.79]}, {"donor": "H₂O", "B3LYP-D4_lengths_Å": [2.478], "ωB97M-V_bond_orders": [0.19]}], "ωB97M-V_charges_e": {"Te": 1.79, "Cl, on average": -0.5, "OH": -0.41, "H₂O": 0.14}, "most_positive_proton": {"on": "O", "ωB97M-V_charge_e": 0.438, "B3LYP-D4_bond_length_Å": 0.974}, "ωB97M-V_levels_eV": {"highest filled": -9.968, "lowest empty": -0.342}, "ωB97M-V_dipole_D": 8.05, "ωB97M-V_SMD_solvation_energy_kJ_per_mol": -94.1, "CCSD_T1_diagnostic": 0.0138, "B3LYP-D4_zero_point_energy_kJ_per_mol": 106.3, "symmetry_number": 1, "searched": {"relaxations by the learned potential": 176, "constitutions ranked by DFT": 8, "forms that DFT began to relax": 9}, "other_forms": [{"form": "[TeCl₃(OH)(H₂O)₂]", "spin": "singlet", "shape": "octahedral", "donors": {"Cl": 3, "OH": 1, "H₂O": 2}, "free_energy_above_it_with_no_outer_waters_kJ_per_mol": {"ωB97M-V": 12.0, "PBE0-D3(BJ)": 10.1, "r²SCAN-D4": 8.5, "LC-ωPBE-D3(BJ)": 14.4}}, {"form": "[TeCl₃(OH)]", "spin": "singlet", "shape": "seesaw", "donors": {"Cl": 3, "OH": 1}, "free_energy_above_it_with_no_outer_waters_kJ_per_mol": {"ωB97M-V": 6.4, "PBE0-D3(BJ)": 8.7, "r²SCAN-D4": 13.1, "LC-ωPBE-D3(BJ)": 4.3}}], "B3LYP-D4_harmonic_wavenumbers_cm⁻¹": "72 79 89 96 121 125 204 219 222 234 252 276 293 522 591 604 1014 1562 3683 3715 3796", "B3LYP-D4_atoms_Å": "Te 0.000 0.000 0.000; Cl 2.078 0.394 -1.433; Cl -1.922 -0.031 1.615; Cl 1.154 -1.741 1.254; O 0.679 1.420 1.164; O -1.098 1.940 -1.081; H 1.548 1.726 0.836; H -0.513 2.719 -1.091; H -1.288 1.745 -2.015", "forms_compared_with_outer_waters": {"about": "Each is from its own search, and as DFT left it. Their free energies are by ωB97M-V and the learned potential's vibrations, and are unsure by about 10 kJ/mol. ", "forms": [{"form": "[TeCl₃(OH)(H₂O)]", "spin": "singlet", "shape": "square pyramidal", "donors": {"Cl": 3, "OH": 1, "H₂O": 1}, "free_energy_kJ_per_mol": 0}, {"form": "[TeCl₃(OH)(H₂O)₂]", "spin": "singlet", "shape": "octahedral", "donors": {"Cl": 3, "OH": 1, "H₂O": 2}, "free_energy_kJ_per_mol": 6}]}, "its_clusters_with_outer_waters": [{"hydrogen_bonds_given_to_the_outer_waters": 3, "hydrogen_bonds_taken_from_them": 3, "ωB97M-V_charge_on_them_e": 0.23, "B3LYP-D4_bonds_to_the_centre_Å": {"Cl": [2.505, 2.52, 2.601], "OH": [1.941], "H₂O": [2.278]}, "ωB97M-V_chemical_potential_less_that_with_no_outer_waters_kJ_per_mol": -3.4}], "the_first_cluster's_B3LYP-D4_atoms_Å": "Te 0.000 0.000 0.000; Cl 1.614 0.852 -1.853; Cl -1.487 -0.665 1.923; Cl 1.494 -1.971 0.396; O 1.001 1.005 1.325; O -1.210 1.922 -0.176; H 1.665 1.676 0.944; H -0.635 2.756 -0.093; H -1.687 1.987 -1.075; O -3.127 4.760 -1.570; H -3.898 5.323 -1.813; H -3.231 4.517 -0.617; O -3.256 3.762 1.003; H -2.843 2.921 0.736; H -2.552 4.184 1.555; O 3.986 3.746 2.690; H 3.277 3.818 3.381; H 4.616 3.097 3.040; O -0.058 2.371 3.500; H -0.516 1.765 4.100; H 0.244 1.822 2.741; O -2.440 2.234 -2.450; H -1.668 2.429 -3.034; H -2.817 3.125 -2.253; O 0.249 4.081 0.043; H 1.186 3.791 0.105; H 0.129 4.593 -0.793; O 2.652 2.865 0.551; H 3.203 3.180 1.322; H 3.267 2.619 -0.157; O -1.066 4.740 2.378; H -0.811 3.937 2.882; H -0.532 4.655 1.556; O 1.971 3.927 4.508; H 1.610 4.826 4.521; H 1.233 3.362 4.174; O -0.104 2.987 -3.737; H -0.152 3.857 -3.276; H 0.493 2.446 -3.189; O -0.561 5.289 -2.259; H -0.403 6.212 -2.505; H -1.527 5.217 -2.036; O -5.231 6.361 -2.381; H -5.221 7.237 -1.964; H -6.104 5.999 -2.160"}], "run_times": ["a search by a learned potential (OrbMol-v2, with a cheap continuum), with single points and forces by B3LYP-D4 in C-PCM water in PySCF, 2 runs (12 to 13 atoms): 147 to 148 s each on 8 vCPUs (Intel Xeon).", "relaxation of the likeliest forms by B3LYP-D4 in C-PCM water, in PySCF, 2 runs (12 to 13 atoms): 228 to 391 s each on 8 vCPUs (AMD EPYC).", "a search by a learned potential (OrbMol-v2, with a cheap continuum), with single points by B3LYP-D4 in C-PCM water in PySCF (3 atoms): 18 s on 8 vCPUs (AMD EPYC).", "relaxation of the likeliest forms by B3LYP-D4 in C-PCM water, in PySCF (3 atoms): 17 s on 4 vCPUs (AMD EPYC).", "vibrations by B3LYP-D4 in C-PCM water, in PySCF, 5 runs (3 to 10 atoms): 5 to 247 s each on 4 vCPUs (AMD EPYC).", "def2-TZVPD single points in PySCF, in four functionals in SMD water, and in ωB97M-V also in C-PCM and a vacuum, 10 runs (1 to 13 atoms): 9 to 240 s each on 4 vCPUs (AMD EPYC, Intel Xeon).", "vibrations by B3LYP-D4 in C-PCM water, in PySCF, 2 runs (12 to 13 atoms): 147 to 196 s each on 16 vCPUs (AMD EPYC).", "a search for forms with more bound waters by a learned potential (OrbMol-v2, with a cheap continuum), with single points by B3LYP-D4 in C-PCM water in PySCF (13 atoms): 35 s on 8 vCPUs (Intel Xeon).", "a search of outer waters by a learned potential (OrbMol-v2, with a cheap continuum), 7 runs (37 to 48 atoms): 419 to 786 s each on 32 vCPUs (AMD EPYC, Intel Xeon).", "relaxation with outer waters by B3LYP-D4 in C-PCM water, in PySCF, 7 runs (37 to 48 atoms): 310 to 1,098 s each on 16 vCPUs (AMD EPYC, Intel Xeon).", "def2-TZVPD single points in PySCF, in three functionals in SMD water, 4 runs (43 to 48 atoms): 727 to 1,127 s each on 16 vCPUs (AMD EPYC, Intel Xeon).", "vibrations with outer waters by B3LYP-D4 in C-PCM water, in PySCF, 7 runs (37 to 46 atoms): 642 to 1,580 s each on 32 vCPUs (AMD EPYC).", "single point by B3LYP-D4 in C-PCM water, in PySCF (1 atoms): 11 s on 4 vCPUs (AMD EPYC).", "def2-TZVPD single points in PySCF, in three functionals in SMD water, 3 runs (37 atoms): 535 to 639 s each on 8 vCPUs (AMD EPYC, Intel Xeon)."]}